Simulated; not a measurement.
{"formula": "Sr2RhTiO6", "space_group": "C2/m", "property": "relaxed structure and formation energy", "method": {"name": "r²SCAN", "program": "dft", "known_error": "On oxides and halides in our tests, it missed measured formation enthalpies by 0.07 eV per atom and volumes by 1% on average. Its competing phases and elements may have used any of our builds. Put on one zero, their energies agreed within 0.13 meV per atom in nine of ten, but about one magnetic run in fifty ended in another state."}, "notes": ["A learned potential took the relaxation's first steps, and DFT finished it. No distortion of lower symmetry was looked for, except any that an order of spins or orbitals brings, so the crystal may be unstable against one.", "The hull is built from a list of measured and predicted phases of these elements, in the same method. Most of those were relaxed by a learned potential and then loosely by DFT, which in a few left the potential's cell as it was.", "In our tests the cohesive energies of 22 transition metals missed by 0.4 eV per atom on average, and a compound carries its elements' errors in proportion.", "The states at the Fermi level are averaged over about 0.1 eV.", "A label such as O1 counts that element's sites, in the structure's order.", "The formation energy is relative to fcc Sr (ferromagnetic in r²SCAN, unlike the real metal; the moments lower that metal by about 8 meV per Sr atom), fcc Rh, ω-Ti (lower in r²SCAN than its usual form) and O₂ molecules.", "Without a U, r²SCAN can turn an insulating oxide or halide with moments into a metal.", "The calculation leaves out spin–orbit coupling, which is strong on Rh, and can change or remove the moments, and with them the order and any gap.", "r²SCAN can give a metal moments that are too large, or that the real one lacks, and can choose the wrong order."], "structure": {"cell": {"a": 9.573, "b": 5.521, "c": 5.541, "beta": 125.37}, "sites": [["Sr", "4i", 0.2501, 0, 0.7507], ["Rh", "2a", 0, 0, 0], ["Ti", "2d", 0, 0.5, 0.5], ["O", "4i", 0.2523, 0, 0.2827], ["O", "8j", 0.0155, 0.252, 0.7633]], "relaxed_in": "r²SCAN", "before_relaxation": {"source": "a calculated one, made by putting other elements into a structure from the Materials Project or the Crystallography Open Database and relaxing it with the learned potential PET-OMat", "space_group": "C2/m", "cell": {"a": 9.648, "b": 5.563, "c": 5.604, "beta": 125.4}, "sites": [["Sr", "4i", 0.2504, 0, 0.7519], ["Rh", "2a", 0, 0, 0], ["Ti", "2d", 0, 0.5, 0.5], ["O", "4i", 0.252, 0, 0.2942], ["O", "8j", 0.0217, 0.2517, 0.7697]]}}, "values": {"formation_energy_eV_per_atom": -2.664, "energy_above_hull_meV_per_atom": 0, "cohesive_energy_eV_per_atom": 5.74, "band_gap_eV": 0.0, "states_at_fermi_level_per_eV_per_atom": 0.29, "unenhanced_sommerfeld_coefficient_mJ_per_K2_per_mol_of_atoms": 0.69, "density_g_per_cm3": 5.87, "volume_Å3_per_atom": 11.94, "magnetic_order": "ferromagnetic", "kind_of_order_is_decided_in_this_method": true, "net_moment_μB_per_formula_unit": 1.0, "dimensions_of_bonding": 3, "is_polar": false, "nearest_neighbours_Å": {"Ti–O": 1.94, "Rh–O": 1.98, "Sr–O": 2.61}, "neighbours": {"Sr": "12 O at 2.61 to 2.94 Å [SrO₁₂ cuboctahedron]", "Rh": "6 O at 1.98 Å [RhO₆ octahedron]", "Ti": "6 O at 1.94 Å [TiO₆ octahedron]", "O1": "1 Ti at 1.94 Å, 1 Rh at 1.98 Å (Ti–O–Rh 170°) and 4 Sr (1 at 2.61, 2 at 2.77 and 1 at 2.94 Å)", "O2": "1 Ti at 1.94 Å, 1 Rh at 1.98 Å (Ti–O–Rh 173°) and 4 Sr (2 at 2.68 and 2 at 2.85 Å)"}, "shortest_distances_of_other_pairs_Å": {"Sr–Rh": 3.38, "Sr–Ti": 3.38, "Sr–Sr": 3.9, "Rh–Ti": 3.9}, "lowest_mixture_of_other_formulas": [{"formula": "Sr3RhTi2O9", "space_group": "P-3m1", "share_of_atoms": 0.75, "formation_energy_eV_per_atom": -2.927, "structure_is_from": "Alexandria"}, {"formula": "SrRhO3", "space_group": "Cmcm", "share_of_atoms": 0.25, "formation_energy_eV_per_atom": -1.853, "structure_is_by_analogy": true}], "energy_above_that_mixture_meV_per_atom": -6}, "notes_on_the_results": {"notes": ["Through its 12 O, Sr shares faces with 6 Sr, 4 Rh and 4 Ti, and corners with 12 Sr. Through its 6 O, Rh shares faces with 8 Sr, and corners with 6 Ti. Through its 6 O, Ti shares faces with 8 Sr, and corners with 6 Rh.", "Another structure of this formula, one from Alexandria in space group Fm-3m, lies 1 meV per atom above the crystal, which counts as a tie, and has nearly the same volume.", "Its electrons could fill whole bands, but these overlap the next by at least 1.27 eV."]}, "run_times": {"relaxation_and_ground_state": ["The learned potential PET-MAD, first guess at the structure, which DFT may not use (10 atoms): 10 s on 4 vCPUs (AMD EPYC).", "r²SCAN single point, 6 runs: from 8 s (10 atoms, 6×6×6 k-mesh, spin-polarised, light settings) to 37 s (20 atoms, 108 k-points, spin-polarised, light settings) on 4 vCPUs, summing to 90 s.", "r²SCAN single point, 9 runs (spin-polarised): from 8 s (20 atoms, 108 k-points, light settings) to 39 s (40 atoms, 72 k-points, light settings) on 16 vCPUs, summing to 2.3 min.", "r²SCAN relaxation, 2 runs (spin-polarised): 4 s (10 atoms, 300 k-points, 4 steps) and 6 s (20 atoms, 512 k-points, 5 steps) on one H100 GPU.", "r²SCAN relaxation (40 atoms, 256 k-points, spin-polarised, 4 steps): 3.9 min on 16 vCPUs (AMD EPYC).", "r²SCAN single point with band energies, 2 runs (10 atoms, 1,024 k-points, spin-polarised): 21 s (bands at 17 k-points) and 23 s (bands at 476 k-points) on 16 vCPUs (AMD EPYC).", "Together these used 2.0 vCPU-hours and 10 s of an H100."]}}